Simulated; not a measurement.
{"formula": "CeTi2O6", "space_group": "C2/c", "property": "Seebeck coefficient against doping and temperature", "of": {"carriers": "electrons"}, "method": {"name": "Boltzmann equation at a constant relaxation time, on HSE06's bands with spin–orbit coupling, as our own script fitted them to its levels and r²SCAN's", "program": "The DFT code and BoltzTraP2 26.3.1", "known_error": "In our only tests with gaps over 1 eV in r²SCAN, on three oxides and TiCoSb, whose gaps reach 2.2 eV, it fell short of all 14 measured coefficients, typically by a third."}, "notes": ["BoltzTraP2 interpolated the bands from 139 k-points that symmetry leaves distinct, and misses further points near the edges by about 2 meV.", "Each mass is that of one parabolic band with as many electrons and the same conductivity or Seebeck coefficient.", "The values without an axis are for grains of all orientations side by side. In so low a symmetry the axes are the conductivity's principal ones, which are found anew at each doping and temperature.", "While one sign of carrier conducts, the coefficient depends on how the relaxation time changes with energy, and not on its length. The second set of values has scattering in proportion to the density of states, which in doped crystals missed measurements by more, nearly always falling short, and sometimes had the wrong sign.", "Doping only moves the Fermi level in the static crystal's bands, which is crude at 10²¹ per cm³. Phonon drag and polarons are left out, and whether the crystal can be so doped or so heated isn't calculated.", "The remaining notes are on the crystal's structure and ground state.", "A real form can lie above another if it is made at high pressure or temperature. DFT can also misrank two forms, as r²SCAN puts rutile above anatase, and hcp Co above bcc.", "The gap in r²SCAN is typically 20 to 30% too narrow, by our tests."], "caution": "Some of these results are doubtful; see the notes after them.", "values": {"net_doping_per_cm3": [1e+18, 1e+19, 1e+20, 1e+21], "seebeck_coefficient_microvolt_per_K": {"300 K": [-900, -701, -503, -305], "600 K": [-943, -745, -547, -348], "900 K": [-959, -761, -562, -363]}, "seebeck_coefficient_with_scattering_by_density_of_states_microvolt_per_K": {"300 K": [-909, -711, -512, -312], "600 K": [-940, -741, -543, -344], "900 K": [-959, -760, -562, -363]}, "seebeck_coefficient_by_axis_microvolt_per_K": {"best conducting": {"300 K": [-896, -698, -499, -301], "600 K": [-931, -733, -534, -335], "900 K": [-947, -748, -550, -350]}, "second": {"300 K": [-884, -685, -487, -289], "600 K": [-934, -736, -538, -339], "900 K": [-985, -786, -588, -389]}, "third": {"300 K": [-936, -737, -539, -342], "600 K": [-975, -777, -578, -379], "900 K": [-952, -753, -555, -356]}}, "conductivity_over_relaxation_time_1e18_per_ohm_m_s": {"300 K": [0.0001, 0.001, 0.01, 0.098], "600 K": [8.1e-05, 0.00081, 0.0081, 0.08], "900 K": [6.7e-05, 0.00067, 0.0066, 0.066]}, "conductivity_over_relaxation_time_by_axis_1e18_per_ohm_m_s": {"best conducting": {"300 K": [0.00014, 0.0014, 0.014, 0.14], "600 K": [0.00011, 0.0011, 0.011, 0.11], "900 K": [8.4e-05, 0.00084, 0.0084, 0.083]}, "second": {"300 K": [9.8e-05, 0.00098, 0.0098, 0.095], "600 K": [7.1e-05, 0.00071, 0.0071, 0.07], "900 K": [5.9e-05, 0.00059, 0.0059, 0.059]}, "third": {"300 K": [5.9e-05, 0.00059, 0.0059, 0.058], "600 K": [6.3e-05, 0.00063, 0.0063, 0.063], "900 K": [5.6e-05, 0.00056, 0.0056, 0.056]}}, "fermi_level_above_the_conduction_band_bottom_eV": {"300 K": [-0.23, -0.18, -0.12, -0.06], "600 K": [-0.5, -0.38, -0.26, -0.14], "900 K": [-0.77, -0.59, -0.41, -0.23]}, "conductivity_mass_in_electron_masses": {"300 K": [280, 280, 280, 290], "600 K": [350, 350, 350, 350], "900 K": [420, 420, 420, 430]}, "seebeck_mass_in_electron_masses": {"300 K": [23, 23, 23, 23], "600 K": [16, 16, 16, 16], "900 K": [12, 12, 12, 12]}, "highest_power_factor_over_relaxation_time_1e10_W_per_m_K2_s": {"300 K": 0.91, "600 K": 0.97, "900 K": 0.87}, "doping_at_that_power_factor_per_cm3": {"300 K": 1e+21, "600 K": 1e+21, "900 K": 1e+21}, "seebeck_coefficient_at_that_power_factor_microvolt_per_K": {"300 K": -305, "600 K": -348, "900 K": -363}, "gap_of_these_bands_eV": 3.08}, "structure": {"cell": {"a": 10.556, "b": 8.559, "c": 5.164, "beta": 114.81}, "sites": [["Ce", "4e", 0, 0.1873, 0.25], ["Ti", "8f", 0.2283, 0.4188, 0.9386], ["O", "8f", 0.1358, 0.4112, 0.5344], ["O", "8f", 0.1376, 0.0469, 0.6439], ["O", "8f", 0.1389, 0.2548, 0.04]], "relaxed_in": "r²SCAN", "starting_structure": "a calculated one from the Materials Project"}, "ground_state": {"method": "r²SCAN", "program": "dft", "energy_above_hull_meV_per_atom": 40, "magnetic_order": "none"}, "notes_on_the_results": {"notes": ["The electrons are so heavy that they may hop rather than move in bands, which the calculation assumes.", "The bands are r²SCAN's, corrected by a fit to HSE06's own levels at 41 k-points. Near the edges the fit misses a point that is left out of it by about 6 meV, on average.", "The bands have a gap of 3.08 eV, against a gap of 1.72 eV in r²SCAN with spin–orbit coupling. HSE06 places f bands only roughly, so these results would be unreliable if the narrow f bands of Ce lay near a band edge, which this calculation doesn't tell.", "Within 0.3 eV of their bottom, the conduction bands have minima at Γ (one valley), at the zone-boundary point k = (1, 0, −0.5) (one valley, 0.03 eV higher), at the zone-boundary point k = (0.5, 0.5, 0) (one valley, 0.08 eV higher), at the zone-boundary point k = (1, 0, 0) (one valley, 0.09 eV higher) and further off at other points. Here k is in the reciprocal axes of the conventional cell. Valleys with a barrier of under 15 meV between them count as one.", "The electrons are so heavy that their band is probably the f band of Ce, so these values are unreliable.", "The highest power factor is sought among the dopings of 10¹⁷ to 10²¹ per cm³ that give the coefficient the carriers' own sign, and leave the Fermi level within 0.5 eV of the gap. At 300, 600 and 900 K it is still rising at one of those limits.", "The remaining notes are on the crystal's structure and ground state.", "Another structure of this formula, one from the Materials Project in space group C2/m, lies 35 meV per atom below the crystal."]}, "run_times": {"this_property": ["r²SCAN+SOC single point with band energies, 5 runs (18 atoms, 45 k-points): from 14 s (bands at 11 k-points) to 39 s (bands at 72 k-points) on 16 vCPUs (AMD EPYC), summing to 2.2 min.", "Gaussian-process model of a hybrid's correction to the bands, 3 runs: 2 to 3 s each on 4 vCPUs (Intel Xeon), summing to 7 s.", "HSE06+SOC single point with band energies, 3 runs (18 atoms, 24 k-points, light settings): from 12 min to 14 min (both of those: bands at 9 k-points) on 16 vCPUs (AMD EPYC), summing to 39 min.", "BoltzTraP2, band interpolation and Boltzmann transport (18 atoms, 27 bands, 139 irreducible k-points): 7 s on 4 vCPUs (Intel Xeon).", "BoltzTraP2, band interpolation and search for valleys (18 atoms, 27 bands, 139 irreducible k-points): 3 s on 4 vCPUs (Intel Xeon).", "Together these used 11 vCPU-hours."]}}